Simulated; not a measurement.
{"formula": "YAgOTe", "space_group": "P4/nmm", "property": "large polarons", "method": {"name": "r²SCAN, by Fröhlich's model and Feynman's solution of it, from the band masses, the Born charges and the vibrations at Γ", "program": "dft", "known_error": "In our tests on six simple semiconductors and halides, the electrons' coupling lay within 20% of the value that follows from measurements in five (listed by Devreese, arXiv:cond-mat/0004497) and was half of it in CuCl (whose measured phonon we took from memory), and holes, edges of d or f bands and compounds of Pb, Bi or Po weren't tested."}, "notes": ["Spin–orbit coupling is left out. Where an edge is made of the levels of Te, other than s levels, it can change that carrier's mass severalfold, and the other values change with the mass.", "Masses are in electron masses, at the polar phonons' energy from each band edge, and α is the Fröhlich coupling. The model leaves out short-range forces, which can trap a carrier whatever its α.", "Here k is in the reciprocal vectors of the cell that is given.", "The remaining notes are on the crystal's structure and ground state.", "r²SCAN puts Cu's and Ag's filled d levels too high, so such a compound's gap is typically 0.6 to 1.1 eV too narrow, and can close.", "With spin–orbit coupling a gap in r²SCAN is usually too narrow, so it needn't be nearer the real one than the gap without."], "structure": {"origin_choice": 2, "cell": {"a": 4.04, "c": 10.012}, "sites": [["Ag", "2a", 0.75, 0.25, 0], ["Y", "2c", 0.25, 0.25, 0.3954], ["O", "2b", 0.75, 0.25, 0.5], ["Te", "2c", 0.25, 0.25, 0.7903]], "relaxed_in": "r²SCAN", "starting_structure": "a calculated one from the Alexandria database"}, "values": {"electron_frohlich_coupling": 0.883, "electron_polaron_binding_meV": 28, "electron_polaron_mass_m_e": 0.29, "hole_frohlich_coupling": 1.48, "hole_polaron_binding_meV": 48, "hole_polaron_mass_m_e": 0.74, "mean_longitudinal_polar_phonon_meV": 31}, "ground_state": {"method": "r²SCAN", "program": "dft", "energy_above_hull_meV_per_atom": 36, "magnetic_order": "none"}, "notes_on_the_results": {"notes": ["ε∞ is 7.69 and ε₀ is 20.1, and 1/ε∞ − 1/ε₀, as a mean over directions, is 0.0798. The longitudinal polar modes that screen most lie between 12 and 63 meV. One mean stands for them only roughly.", "Electrons, at Γ: the conductivity mass is 0.25, and α uses ⟨√m⟩² = 0.25. Summed over the polar modes, α is 0.88, and with a mean phonon of 31 meV the length √(ħ/2mω) is 22.2 Å. The polaron is bound by 27.9 meV, and its mass is 0.29. Another valley at a point near k = (0.46, 0.39, 0), 0.09 eV further from the gap, is left out.", "Holes, at a point near k = (0.28, 0, 0): the conductivity mass is 0.47, and α uses ⟨√m⟩² = 0.71. Summed over the polar modes, α is 1.48, and with a mean phonon of 32 meV the length √(ħ/2mω) is 13.0 Å. The polaron is bound by 47.7 meV, and its mass is 0.74. With the band's anisotropy, the coupling is taken to add to the polaron's mass as α = 2.27 would in a round band. By direction and band, the masses run from about 0.18 to 2.8 or more, so one mass stands for them only roughly."]}, "run_times": {"this_property": ["r²SCAN DFPT Γ-point phonons, permittivity and Born charges with their ground state (8 atoms, 100 k-points, further k-points of its own for the field's response): 37 s on 16 vCPUs (Intel Xeon).", "r²SCAN single point with band energies, 7 runs (8 atoms, 64 k-points): from 6 s (bands at 1 k-point) to 17 s (bands at 98 k-points) on 4 vCPUs (Intel Xeon), summing to 63 s.", "Together these used 14 vCPU-minutes."]}}